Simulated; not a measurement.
{"formula": "CuInZrTeSe2", "space_group": "Cmcm", "property": "phonon spectrum", "method": {"name": "harmonic phonons by finite displacements in r²SCAN+rVV10", "program": "Our DFT code for the forces and phonopy 4.13 for the interpolation, with our own scripts for the force constants and sums", "known_error": "In our tests of r²SCAN, 11 of 136 crystals with a measured structure had an imaginary mode, and in 7 crystals whose lowest mode was at 20i to 73i cm⁻¹, VASP's lay within 9 cm⁻¹ of it."}, "notes": ["The force constants are from frozen waves at 6 distinct wavevectors, on a superlattice that is at least 7 Å across. The softest waves were calculated again with more k-points.", "The electrons are smeared by 0.15 eV, which weakens any anomaly that comes from the Fermi surface.", "The zone's boundary is listed only where a wave doubles the cell.", "In a metal an imaginary mode can depend on the functional: in our test on a compound without moments, one of about 70i cm⁻¹ in r²SCAN was a real 75 in PBEsol.", "The k-points can move a metal's low modes far: in our tests a denser mesh raised one by half in one metal, and made a large imaginary one real in another.", "The dispersion's lines are in the reciprocal axes of the conventional cell, and run from Γ up to the wave that doubles the primitive cell. A point with * is interpolated, which is least sure for the lowest branches, and can make a real mode imaginary. On a superlattice under 10 Å across, a low mode with * can be off by half or more, as one was in our test of HfVGe.", "A negative frequency is an imaginary one.", "Wavevectors q are in the reciprocal axes of the conventional cell. After ≡ comes the shortest equivalent one.", "The values leave out spin–orbit coupling.", "The remaining notes are on the crystal's structure and ground state.", "r²SCAN+rVV10 puts Cu's and Ag's filled d levels too high, so such a compound's gap is typically 0.6 to 1.1 eV too narrow, and can close."], "caution": "Some of these results are doubtful; see the notes after them.", "values": {"has_imaginary_modes": true, "most_imaginary_frequency_cm-1": -20, "most_imaginary_at": "q = (1, 0, 0) ≡ (0, 1, 0)", "highest_frequency_cm-1": 234, "optical_frequencies_at_gamma_cm-1": [26, 34, 41, 50, 52, 55, 57, 58, 58, 64, 68, 71, 82, 91, 105, 105, 131, 134, 134, 138, 140, 148, 148, 150, 162, 164, 168, 183, 192, 199, 200, 214, 223], "frequencies_at_zone_boundary_cm-1": {"q = (1, 0, 0) ≡ (0, 1, 0)": [-20, 32, 35, 36, 36, 41, 44, 44, 54, 55, 58, 59, 60, 76, 80, 84, 99, 104, 106, 133, 133, 135, 138, 142, 146, 147, 150, 163, 166, 169, 182, 190, 193, 199, 214, 234], "q = (0, 0, 1/2)": [3, 3, 28, 28, 45, 45, 47, 47, 58, 58, 63, 63, 73, 73, 80, 80, 105, 105, 105, 105, 133, 133, 144, 144, 148, 148, 161, 161, 179, 179, 195, 195, 197, 197, 220, 220], "q = (1, 0, 1/2) ≡ (0, 1, 1/2)": [32, 32, 34, 34, 35, 35, 45, 45, 57, 57, 59, 59, 72, 72, 92, 92, 105, 105, 106, 106, 133, 133, 144, 144, 147, 147, 159, 159, 178, 178, 183, 183, 197, 197, 225, 225], "q = (1/2, 1/2, 0)": [32, 33, 48, 49, 51, 55, 60, 68, 72, 72, 74, 74, 77, 81, 91, 120, 124, 128, 130, 136, 141, 142, 149, 150, 150, 155, 157, 170, 172, 173, 174, 185, 190, 197, 205, 209], "q = (1/2, 1/2, 1/2)": [33, 33, 50, 50, 57, 57, 68, 68, 73, 73, 75, 75, 84, 84, 104, 104, 127, 127, 138, 138, 139, 139, 150, 150, 152, 152, 159, 159, 177, 177, 180, 180, 193, 193, 208, 208]}, "dispersion_cm-1": {"(ζ, 0, 0)": {"ζ = 0": [0, 0, 0, 26, 34, 41, 50, 52, 55, 57, 58, 58, 64, 68, 71, 82, 91, 105, 105, 131, 134, 134, 138, 140, 147, 148, 150, 162, 164, 168, 183, 192, 199, 200, 214, 223], "ζ = 1/2*": [32, 33, 48, 52, 52, 55, 60, 65, 70, 72, 74, 75, 77, 86, 88, 121, 124, 128, 130, 135, 141, 142, 148, 149, 150, 155, 157, 170, 172, 174, 175, 184, 190, 198, 205, 209], "ζ = 1": [-20, 32, 35, 36, 36, 41, 44, 44, 54, 55, 58, 59, 60, 76, 80, 84, 99, 104, 106, 133, 133, 135, 138, 142, 146, 147, 150, 163, 166, 169, 182, 190, 193, 199, 214, 234]}, "(0, ζ, 0)": {"ζ = 0": [0, 0, 0, 26, 34, 41, 50, 52, 55, 57, 58, 58, 64, 68, 71, 82, 91, 105, 105, 131, 134, 134, 138, 140, 147, 148, 150, 162, 164, 168, 183, 192, 199, 200, 214, 223], "ζ = 1/2*": [-14, 21, 28, 31, 33, 41, 46, 47, 53, 57, 59, 60, 61, 74, 77, 81, 96, 104, 106, 132, 134, 135, 138, 141, 147, 147, 149, 161, 163, 170, 183, 192, 196, 199, 214, 229], "ζ = 1": [-20, 32, 35, 36, 36, 41, 44, 44, 54, 55, 58, 59, 60, 76, 80, 84, 99, 104, 106, 133, 133, 135, 138, 142, 146, 147, 150, 163, 166, 169, 182, 190, 193, 199, 214, 234]}, "(0, 0, ζ)": {"ζ = 0": [0, 0, 0, 26, 34, 41, 50, 52, 55, 57, 58, 58, 64, 68, 71, 82, 91, 105, 105, 131, 134, 134, 138, 140, 147, 148, 150, 162, 164, 168, 183, 192, 199, 200, 214, 223], "ζ = 1/4*": [-10, 16, 19, 32, 33, 42, 50, 50, 57, 57, 58, 64, 66, 71, 80, 87, 88, 105, 105, 122, 131, 134, 142, 146, 148, 148, 157, 158, 166, 175, 185, 194, 199, 203, 215, 223], "ζ = 7/24*": [-10, 18, 19, 32, 36, 42, 49, 50, 57, 58, 58, 64, 67, 72, 79, 87, 90, 105, 105, 119, 132, 134, 142, 146, 148, 148, 158, 163, 166, 177, 186, 194, 199, 203, 216, 222], "ζ = 1/2": [3, 3, 28, 28, 45, 45, 47, 47, 58, 58, 63, 63, 73, 73, 80, 80, 105, 105, 105, 105, 133, 133, 144, 144, 148, 148, 161, 161, 179, 179, 195, 195, 197, 197, 220, 220]}}, "density_of_states": {"bin_width_cm-1": 20, "percent_of_modes": [1, 7, 13, 15, 8, 4, 12, 15, 11, 8, 5, 1], "percent_imaginary": 0.1}, "mean_frequency_cm-1": null, "zero_point_energy_meV_per_atom": null, "vibrational_entropy_J_per_K_mol_atoms": null, "isochoric_heat_capacity_J_per_K_mol_atoms": null}, "structure": {"cell": {"a": 3.884, "b": 14.663, "c": 10.498}, "sites": [["Cu", "4c", 0, 0.4676, 0.25], ["In", "4c", 0, 0.7722, 0.25], ["Zr", "4a", 0, 0, 0], ["Te", "4c", 0, 0.0849, 0.25], ["Se", "8f", 0, 0.3765, 0.0589]], "relaxed_in": "r²SCAN+rVV10", "starting_structure": "a calculated one from the Open Quantum Materials Database"}, "ground_state": {"method": "r²SCAN+rVV10", "program": "our DFT code", "energy_above_hull_meV_per_atom": 109, "magnetic_order": "none"}, "notes_on_the_results": {"notes": ["There are imaginary modes at 1 of the 6 wavevectors that were calculated. The lowest calculated mode is 20i cm⁻¹ at the zone-boundary point q = (1, 0, 0) ≡ (0, 1, 0). It has 26% of its kinetic energy on In, 23% on Se, 23% on Te and 23% on Zr, and moves the atoms mostly along c. So the crystal, as calculated, would probably distort at 0 K, unless zero-point motion prevents it. Heat can make such a structure stable, which harmonic phonons can't show.", "The sums over the modes don't count as values, since they need every mode to be real. With every imaginary mode taken as a real one of the same size, the sums over the zone give a mean frequency of 116 cm⁻¹, a zero-point energy of 21.6 meV per atom, and at 298 K an entropy of 43.4 and a heat capacity of 24.2 J/(K·mol of atoms).", "It's calculated as a metal, without LO–TO splitting, so if the real crystal has a gap, the top of each band of modes may be too low.", "The remaining notes are on the crystal's structure and ground state.", "Spin–orbit coupling takes the ground state's density of states at the Fermi level from 0.03 to 0.05 per eV per atom."]}, "run_times": {"this_property": ["Our DFT code, r²SCAN+rVV10 single point, 72 runs: from 19 s (12 atoms, 256 k-points) to 4.2 min (24 atoms, 128 k-points) on 16 vCPUs, summing to 2.2 h.", "phonopy, phonon spectrum and thermal properties from given force constants (12 atoms): 1 s on 4 vCPUs (AMD EPYC).", "phonopy, phonon density of states from given force constants (12 atoms): 1 s on 4 vCPUs (AMD EPYC).", "phonopy, phonon dispersion from given force constants (12 atoms): 1 s on 4 vCPUs (AMD EPYC).", "Together these used 35 vCPU-hours."]}}